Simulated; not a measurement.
{"formula": "Mg3Pd2CuIn3", "space_group": "P-62m", "property": "optical response and colour of a metal", "method": {"name": "r²SCAN", "program": "dft", "known_error": "In our tests on 21 metals, its reflectance near 633 nm missed the measured one by 4 percentage points in the median, but by 19 to 28 in copper, TiN and AuAl₂, and in an earlier test by 38 in VN."}, "notes": ["The spectrum is that of independent particles, without local fields or spin–orbit coupling. The free electrons' damping isn't calculated, but taken as 0.1 eV. The transitions between bands are smeared by 0.1 eV, and their lifetimes, which would smooth peaks and dips, are left out.", "A reflectance is a flat surface's at normal incidence, and the colour is that of its mirror reflection in daylight. They and ε are means over polarisations. The film is free-standing and has that mean ε, and the sunlight is AM1.5G. The sphere is far smaller than the wavelength, and a value for a range is a mean over photon energy. The dip is the lowest clear local minimum from 390 to 750 nm, and its place is only rough.", "The lowest plasmon is taken as the first energy at which ε₁ rises through zero with an ε₂ under 2, or under 5 if that zero is sharp. The strongest peak of energy loss can lie far higher. Over 8 eV ε₁ often grazes zero, so the plasmon can be many eV wide, and another zero could have counted. Its energy hasn't been tested against measurement."], "values": {"unscreened_plasma_energy_of_free_electrons_eV": 5.8, "least_unscreened_plasma_energy_over_polarisations_eV": 5.69, "polarisation_of_plasmon_and_onset": "none, as they are those of the mean ε", "lowest_plasmon_eV": 12.23, "interband_onset_eV": null, "reflectance_percent": {"450 nm": 63, "550 nm": 60, "633 nm": 71, "650 nm": 74}, "permittivity_at_633_nm": {"ε1": -14, "ε2": 11}, "dip_in_reflectance": {"wavelength_nm": 560, "reflectance_percent": 59}, "interband_ε2": {"0.5 eV": 99, "0.75 eV": 62, "1 eV": 48, "1.25 eV": 37, "1.5 eV": 23, "2 eV": 11, "3 eV": 12, "5 eV": 3.8}, "plasmonic_quality_−ε1/ε2_at_633_nm": 1.3, "colour_CIELAB": {"L*": 83, "a*": 4, "b*": -1, "C*": 4}, "sunlight_absorbed_by_an_opaque_piece_percent": 26, "daylight_through_a_10_nm_film_percent": 30, "width_of_hyperbolic_range_eV": 0.0, "absorption_of_a_small_sphere_in_water_um2_per_um3": {"400 to 700 nm": 16, "700 to 1350 nm": 2.9}, "mean_interband_ε2_from_800_to_2500_nm": 50}, "structure": {"cell": {"a": 7.708, "c": 3.196}, "sites": [["Mg", "3f", 0.3877, 0, 0], ["Pd", "2d", "1/3", "2/3", 0.5], ["Cu", "1a", 0, 0, 0], ["In", "3g", 0.7181, 0, 0.5]], "relaxed_in": "r²SCAN", "starting_structure": "a calculated one from the Alexandria database"}, "ground_state": {"method": "r²SCAN", "program": "dft", "energy_above_hull_meV_per_atom": 20, "magnetic_order": "none"}, "notes_on_the_results": {"notes": ["The free electrons' plasma energy is 5.80 eV (5.7 across c and 6.0 along c). With the transitions between bands, the lowest plasmon lies at 12.23 eV, where the mean ε₁ rises through zero and ε₂, with the free electrons' part, is 0.82.", "Up to 8 eV, the mean ε₂ of the transitions between bands has a local peak of 15 at 2.4 eV. It is already over 1 at 0.3 eV, the lowest energy that is looked at, so no onset is given. A clear window, in which it stays under 1 just above the plasmon, is looked for only where the plasmon lies under 5 eV.", "At 633 nm, by axis, ε is −8.8 + 10i across c and −26 + 14i along c. Depending on the polarisation, it reflects 65% across c and 84% along c, a contrast of 19 points.", "Between 0.5 and 5 eV, a small sphere of it in water absorbs with its most prominent peak at 2.08 eV, where its cross-section for each volume is 16 μm² per μm³ and ε is −4.4 + 10i for the polarisation that absorbs most. By 5 eV that cross-section has risen further, to 137. The sphere's plasmon needs ε₁ near −3.5 and a small ε₂."]}, "run_times": {"this_property": ["r²SCAN single point with independent-particle optics (9 atoms, 504 k-points, 123 bands, k·p interpolation between the k-points): 1.8 min on 4 vCPUs (AMD EPYC)."]}}